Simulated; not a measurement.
{"formula": "NdTe", "space_group": "Fm-3m", "property": "Raman spectrum", "method": {"name": "harmonic modes at Γ, from force constants by displacements in r²SCAN+rVV10", "program": "Our DFT code, with our own scripts for the modes and their symmetries", "known_error": "In our tests on 8 metals, half of 23 measured Raman lines were met within 2.1%, but three were 13 to 15% off."}, "notes": ["The k-points can move a metal's low modes far: in our tests a denser mesh raised one by half in one metal, and made a large imaginary one real in another.", "Our tests of these vibrations against measurement had no crystal with a partly filled 4f shell in the core.", "The values leave out spin–orbit coupling.", "The remaining notes are on the crystal's structure and ground state.", "Only estimates put some other structures of this formula higher, so one may still be lower. They rest partly on a stored DFT result in VASP's r²SCAN+rVV10, shifted by a fit to the scale of our DFT code's r²SCAN+rVV10, and partly on a structure that a learned potential relaxed, and DFT didn't.", "Nd is calculated as trivalent, with its 4f electrons held in the core, so their moment and levels are left out. Its PAW file is pslibrary's, regenerated with an added f projector that was set by agreement with VASP.", "The ground state's values with spin–orbit coupling are our DFT code's without it, plus the changes that VASP finds in r²SCAN, since our DFT code can't add it with our PAW files that hold 4f electrons in the core."], "structure": {"cell": {"a": 6.328}, "sites": [["Nd", "4a", 0, 0, 0], ["Te", "4b", 0.5, 0.5, 0.5]], "relaxed_in": "r²SCAN+rVV10", "starting_structure": "a measured one from the Crystallography Open Database"}, "values": {"lines_allowed_by_symmetry": 0, "strongest_line_cm-1": null, "strongest_line_percent_of_area": null, "strongest_line_efficiency_1e-9_per_cm_per_sr": 0, "total_efficiency_1e-9_per_cm_per_sr": 0, "lines": [], "optical_modes_by_where_symmetry_allows_them": {"infrared": "T1u"}}, "ground_state": {"method": "r²SCAN+rVV10", "program": "our DFT code", "energy_above_hull_meV_per_atom": 0, "magnetic_order_without_4f_moments": "none"}, "notes_on_the_results": {"notes": ["There is no first-order Raman line. Weaker scattering by pairs of phonons isn't calculated.", "A separate calculation of its harmonic spectrum, by frozen waves, found no imaginary mode at its own wavevectors."]}, "run_times": {"this_property": ["Our DFT code, r²SCAN+rVV10 finite-difference Γ-point phonons with their ground state (2 atoms, 15×15×15 k-mesh): 21 s on 16 vCPUs (Intel Xeon)."]}}